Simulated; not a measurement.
{"formula": "C12H12O6P2Pb", "space_group": "C2/c", "property": "electric field gradients and quadrupole couplings", "method": {"name": "r²SCAN+rVV10", "program": "dft", "known_error": "In our tests on 74 crystals, 83 quadrupole couplings of various elements lay typically 10% from the measured ones, and within 25% four times in five, though small ones can be far off."}, "notes": ["The gradients are for atoms at rest. Vzz is the tensor's principal value of largest size. A coupling is the size of eQVzz/h, for the isotope's tabulated quadrupole moment Q (Stone, IAEA, INDC(NDS)-0833, 2021). A site's number counts its element's sites in the structure's order.", "Spin–orbit coupling is left out, which can move the gradients at and beside Pb. In our tests it moved some heavy elements' by next to nothing, and Bi's in Bi₂Se₃ by over half.", "We haven't compared a gradient at Pb with measurement, so the known error doesn't cover it.", "Our tests had no ²H. Where water or a CH₃, NH₃ or NH₄ group turns, a measured coupling is an average, and can be far smaller.", "The remaining notes are on the crystal's structure and ground state.", "The gap in r²SCAN+rVV10 is typically 20 to 30% too narrow, by our tests."], "caution": "Some of these results are doubtful; see the notes after them.", "values": {"sites": {"Pb": {"Vzz_1e21_V_per_m2": -7.09, "asymmetry": 0.51}, "H1": {"Vzz_1e21_V_per_m2": 2.22, "asymmetry": 0.15, "isotope": "2H", "quadrupole_coupling_size_MHz": 0.153, "highest_NQR_line_MHz": 0.121}, "H2": {"Vzz_1e21_V_per_m2": 2.77, "asymmetry": 0.05, "isotope": "2H", "quadrupole_coupling_size_MHz": 0.191, "highest_NQR_line_MHz": 0.146}, "H3": {"Vzz_1e21_V_per_m2": 2.82, "asymmetry": 0.07, "isotope": "2H", "quadrupole_coupling_size_MHz": 0.195, "highest_NQR_line_MHz": 0.149}, "H4": {"Vzz_1e21_V_per_m2": 2.86, "asymmetry": 0.06, "isotope": "2H", "quadrupole_coupling_size_MHz": 0.198, "highest_NQR_line_MHz": 0.151}, "H5": {"Vzz_1e21_V_per_m2": 2.88, "asymmetry": 0.05, "isotope": "2H", "quadrupole_coupling_size_MHz": 0.199, "highest_NQR_line_MHz": 0.152}, "H6": {"Vzz_1e21_V_per_m2": 2.87, "asymmetry": 0.06, "isotope": "2H", "quadrupole_coupling_size_MHz": 0.199, "highest_NQR_line_MHz": 0.152}, "C1": {"Vzz_1e21_V_per_m2": 2.5, "asymmetry": 0.24}, "C2": {"Vzz_1e21_V_per_m2": 3.45, "asymmetry": 0.14}, "C3": {"Vzz_1e21_V_per_m2": 3.25, "asymmetry": 0.07}, "C4": {"Vzz_1e21_V_per_m2": 3.04, "asymmetry": 0.11}, "C5": {"Vzz_1e21_V_per_m2": 2.89, "asymmetry": 0.18}, "C6": {"Vzz_1e21_V_per_m2": 3.15, "asymmetry": 0.14}, "P": {"Vzz_1e21_V_per_m2": 3.53, "asymmetry": 0.42}, "O1": {"Vzz_1e21_V_per_m2": 7.51, "asymmetry": 0.36, "Vzz_axis": "towards a neighbouring P", "isotope": "17O", "quadrupole_coupling_size_MHz": 4.65, "highest_NQR_line_MHz": 1.36}, "O2": {"Vzz_1e21_V_per_m2": 8.03, "asymmetry": 0.3, "Vzz_axis": "towards a neighbouring P", "isotope": "17O", "quadrupole_coupling_size_MHz": 4.97, "highest_NQR_line_MHz": 1.46}, "O3": {"Vzz_1e21_V_per_m2": 9.99, "asymmetry": 0.98, "isotope": "17O", "quadrupole_coupling_size_MHz": 6.18, "highest_NQR_line_MHz": 1.64}}}, "structure": {"cell": {"a": 31.244, "b": 5.463, "c": 8.229, "beta": 101.05}, "sites": [["Pb", "4e", 0, 0.079, 0.25], ["H", "8f", 0.0579, 0.3406, 0.5635], ["H", "8f", 0.1121, 0.0323, 0.6496], ["H", "8f", 0.1441, 0.393, 0.3927], ["H", "8f", 0.1899, 0.0875, 0.7738], ["H", "8f", 0.2218, 0.4499, 0.5145], ["H", "8f", 0.2452, 0.2027, 0.2057], ["C", "8f", 0.123, 0.2887, 0.0117], ["C", "8f", 0.1363, 0.0932, 0.1189], ["C", "8f", 0.1541, 0.4534, 0.9747], ["C", "8f", 0.1802, 0.063, 0.1888], ["C", "8f", 0.1979, 0.4219, 0.0441], ["C", "8f", 0.211, 0.2268, 0.1513], ["P", "8f", 0.0664, 0.3303, 0.9231], ["O", "8f", 0.0391, 0.1713, 0.0136], ["O", "8f", 0.0568, 0.2737, 0.7395], ["O", "8f", 0.0575, 0.3869, 0.4432]], "relaxed_in": "r²SCAN+rVV10", "starting_structure": "a measured one from the Crystallography Open Database"}, "ground_state": {"method": "r²SCAN+rVV10", "program": "dft", "energy_above_hull_meV_per_atom": 120, "magnetic_order": "none"}, "notes_on_the_results": {"notes": ["By Löwdin's projections, O1's p orbital along the axis of Vzz holds 1.56 electrons, and the two across it 1.77 each on average; O2's p orbital along the axis of Vzz holds 1.55 electrons, and the two across it 1.77 each on average; O3's p orbital along the axis of Vzz holds 1.49 electrons, and the two across it 1.78 each on average. These counts move charge from anions to cations, so they compare only between sites with like neighbours, and to about 0.03 electron. In our tests such counts followed large changes of a gradient, but not always those of about 10%.", "Where the asymmetry is near 1, Vzz's sign and axis say little."]}, "run_times": {"this_property": ["r²SCAN+rVV10 single point with electric field gradients (66 atoms, 64 k-points): 31 s on 16 vCPUs (AMD EPYC).", "r²SCAN+rVV10 single point (66 atoms, 64 k-points): 39 s on 16 vCPUs (AMD EPYC).", "Together these used 19 vCPU-minutes."]}}